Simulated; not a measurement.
{"formula": "Zr4Ir7Ga6", "space_group": "Im-3m", "property": "optical response and colour of a metal", "method": {"name": "r²SCAN", "program": "dft", "known_error": "In our tests on 21 metals, its reflectance near 633 nm missed the measured one by 4 percentage points in the median, but by 19 to 28 in copper, TiN and AuAl₂, and in an earlier test by 38 in VN."}, "notes": ["The spectrum is that of independent particles, without local fields or spin–orbit coupling. The free electrons' damping isn't calculated, but taken as 0.1 eV. The transitions between bands are smeared by 0.1 eV, and their lifetimes, which would smooth peaks and dips, are left out.", "A reflectance is a flat surface's at normal incidence, and the colour is that of its mirror reflection in daylight. They and ε are means over polarisations. The film is free-standing and has that mean ε, and the sunlight is AM1.5G. The sphere is far smaller than the wavelength, and a value for a range is a mean over photon energy.", "These are the figures of the magnetic order that is given, and can change much with that order. The plasma energy and colour can be far off if the moments are false.", "The lowest plasmon is taken as the first energy at which ε₁ rises through zero with an ε₂ under 2, or under 5 if that zero is sharp. The strongest peak of energy loss can lie far higher. Over 8 eV ε₁ often grazes zero, so the plasmon can be many eV wide, and another zero could have counted. Its energy hasn't been tested against measurement."], "caution": "The crystal's structure or ground state is in some doubt; see the notes after the results.", "structure": {"cell": {"a": 8.179}, "sites": [["Zr", "8c", 0.25, 0.25, 0.25], ["Ir", "2a", 0, 0, 0], ["Ir", "12d", 0.25, 0, 0.5], ["Ga", "12e", 0.3078, 0, 0]], "relaxed_in": "r²SCAN", "starting_structure": "a calculated one from the Alexandria database"}, "values": {"unscreened_plasma_energy_of_free_electrons_eV": 2.16, "lowest_plasmon_eV": 15.56, "interband_onset_eV": null, "reflectance_percent": {"450 nm": 60, "550 nm": 54, "633 nm": 55, "650 nm": 55}, "permittivity_at_633_nm": {"ε1": 19, "ε2": 30}, "interband_ε2": {"0.5 eV": 33, "0.75 eV": 25, "1 eV": 22, "1.25 eV": 19, "1.5 eV": 15, "2 eV": 29, "3 eV": 22, "5 eV": 11}, "colour_CIELAB": {"L*": 79, "a*": 1, "b*": -4, "C*": 4}, "sunlight_absorbed_by_an_opaque_piece_percent": 47, "daylight_through_a_10_nm_film_percent": 14, "absorption_of_a_small_sphere_in_water_um2_per_um3": {"400 to 700 nm": 8.1, "700 to 1350 nm": 3.1}, "mean_interband_ε2_from_800_to_2500_nm": 22}, "ground_state": {"method": "r²SCAN", "program": "dft", "energy_above_hull_meV_per_atom": 5, "magnetic_order": "ferromagnetic", "kind_of_order_is_decided_in_this_method": false}, "notes_on_the_results": {"notes": ["The mean ε₁ first rises through zero at 0.32 eV, but with an ε₂ of 54 that is too damped to count as a plasmon. The lowest zero that is sharp, or has little loss, is the plasmon at 15.56 eV.", "Up to 8 eV, the mean ε₂ of the transitions between bands has a local peak of 34 at 2.5 eV. It is already over 1 at 0.3 eV, the lowest energy that is looked at, so no onset is given. A clear window, in which it stays under 1 just above the plasmon, is looked for only where the plasmon lies under 5 eV.", "The absorption of a small sphere of it in water has no strong, clear peak between 0.5 and 5 eV, but rises to 45 μm² per μm³ by 5 eV. The sphere's plasmon needs ε₁ near −3.5 and a small ε₂.", "The remaining notes are on the crystal's structure and ground state.", "The magnetic order is undecided, since the lowest states are too close to rank with confidence. DFT often gives a metal weak moments that the real one lacks, so this one's may not be real.", "The moments vanish in a run with spin–orbit coupling, so the magnetic order that is given may exist only without it."]}, "run_times": {"this_property": ["r²SCAN single point with independent-particle optics (17 atoms, 7×7×7 k-mesh, 262 bands, k·p interpolation between the k-points, spin-polarised): 62 s on 16 vCPUs (AMD EPYC)."]}}